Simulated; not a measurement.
{"formula": "ZnAlMoO4", "space_group": "Cmcm", "property": "a calculation that gave no result", "of": {"calculation": "magnetocrystalline anisotropy", "settings": {"functional": "r2SCAN", "self-consistent": false}}, "method": {"name": "magnetocrystalline anisotropy, for the crystal as relaxed in r²SCAN+U (U = 2.7 eV on Mo)", "program": "dft"}, "notes": ["The remaining notes are on the crystal's structure and ground state.", "The gap in r²SCAN+U may be too narrow, but a U on Mo or W can also open a gap in a crystal that is really a metal.", "r²SCAN+U can choose the wrong magnetic order, or give one to a crystal that really has none."], "caution": "The crystal's structure or ground state is in some doubt; see the notes after the results.", "structure": {"cell": {"a": 5.748, "b": 8.866, "c": 6.188}, "sites": [["Zn", "4c", 0, 0.3367, 0.25], ["Al", "4c", 0, 0.6504, 0.25], ["Mo", "4a", 0, 0, 0], ["O", "8f", 0, 0.2375, 0.5207], ["O", "8g", 0.235, 0.5151, 0.25]], "relaxed_in": "r²SCAN+U (U = 2.7 eV on Mo)", "starting_structure": "a calculated one from the Alexandria database"}, "ground_state": {"method": "r²SCAN+U", "program": "dft", "energy_above_hull_meV_per_atom": 88, "magnetic_order": "antiferromagnetic"}, "notes_on_the_results": {"notes": ["The anisotropy is not settled, since second variation couldn't be solved, and self-consistent runs alone aren't made for an order of so low a symmetry. The finest k-mesh has 36 points, with a smearing of 0.05 eV.", "The remaining notes are on the crystal's structure and ground state.", "A U works against bonds between atoms of Mo or W, and favours moments in their place. In this crystal, atoms of Mo or W have moments, and their polyhedra share edges or faces. Not all such neighbours really bond. But if these do, their moments, their couplings and the gap may be false, and a form with shorter bonds may be more stable. An oxide may also seem much more stable than it is: of 36 with such moments, the U lowered the energy above the hull in 28, and by over 100 meV per atom in 11."]}, "run_times": {"this_calculation": ["r²SCAN single point with force-theorem magnetic anisotropy, stopped by an error (28 atoms, 36 k-points, spin-polarised): 30 s on 16 vCPUs (AMD EPYC).", "r²SCAN single point (28 atoms, 36 k-points, spin-polarised): 11 s on 16 vCPUs (AMD EPYC).", "pymatgen, Ewald sums of magnetic dipoles: 1 s on 4 vCPUs (AMD EPYC).", "Together these used 11 vCPU-minutes."]}}